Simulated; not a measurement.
{"formula": "CoRu4Ir", "space_group": "Amm2", "property": "electric field gradients and quadrupole couplings", "method": {"name": "r²SCAN", "program": "our DFT code", "known_error": "In our tests on 74 crystals, none a known magnet or with a U, 83 quadrupole couplings lay typically 10% from the measured ones, but small ones can be far off, and in four salts with nearly degenerate d orbitals Fe's Mössbauer splittings were mostly 1.6 to 3 times too large."}, "notes": ["The gradients are for atoms at rest. Vzz is the tensor's principal value of largest size. A coupling is the size of eQVzz/h, for the isotope's tabulated quadrupole moment Q (Stone, IAEA, INDC(NDS)-0833, 2021). A site's number counts its element's sites in the structure's order. The gradients are calculated with harder PAW data than usual, which can change the gradients at elements other than Ir by about a tenth.", "Spin–orbit coupling is left out, which can move the gradients at and beside Ir. In our tests it moved some heavy elements' by next to nothing, and Bi's in Bi₂Se₃ by over half.", "The gradient at Ir is less sure than the known error says. In our repeats of gradients over 0.3 × 10²¹ V/m² that passed our other checks, our DFT code's and VASP's sizes differed by over a quarter at 17 of 48 sites of Ni and 12 of 44 of Ir, against 4% of all others.", "The gradients are those of the magnetic state, whose order, uneven filling of the orbitals or slight distortion can give a site a gradient or an asymmetry that the structure's symmetry forbids. Where it makes a site's atoms differ, the largest is given. An NQR line leaves out the hyperfine field of that order, which would split it.", "The remaining notes are on the crystal's structure and ground state.", "r²SCAN puts the magnetic metals Cr, Fe and Co too low in energy beside many of their compounds, so one that has been made can seem unstable, most of all where that element is among its competing phases.", "r²SCAN can give a metal moments that are too large, or that the real one lacks, and can choose the wrong order."], "caution": "Some of these results are doubtful; see the notes after them.", "structure": {"cell": {"a": 4.233, "b": 2.699, "c": 13.893}, "sites": [["Co", "2a", 0, 0, 0], ["Ru", "2a", 0, 0, 0.3354], ["Ru", "2a", 0, 0, 0.6641], ["Ru", "2b", 0.5, 0, 0.1074], ["Ru", "2b", 0.5, 0, 0.4485], ["Ir", "2b", 0.5, 0, 0.7786]], "relaxed_in": "r²SCAN", "starting_structure": "a calculated one from the Alexandria database"}, "values": {"sites": {"Co": {"Vzz_1e21_V_per_m2": -0.59, "asymmetry": 0.81, "isotope": "59Co", "quadrupole_coupling_size_MHz": 6.0, "highest_NQR_line_MHz": 1.2}, "Ru1": {"Vzz_1e21_V_per_m2": -2.11, "asymmetry": 0.39, "isotope": "101Ru", "quadrupole_coupling_size_MHz": 23.5, "highest_NQR_line_MHz": 6.85}, "Ru2": {"Vzz_1e21_V_per_m2": -2.24, "asymmetry": 0.58, "isotope": "101Ru", "quadrupole_coupling_size_MHz": 24.9, "highest_NQR_line_MHz": 7.07}, "Ru3": {"Vzz_1e21_V_per_m2": null}, "Ru4": {"Vzz_1e21_V_per_m2": 2.6, "asymmetry": 0.41, "isotope": "101Ru", "quadrupole_coupling_size_MHz": 28.9, "highest_NQR_line_MHz": 8.4}}}, "ground_state": {"method": "r²SCAN", "program": "our DFT code", "energy_above_hull_meV_per_atom": 87, "magnetic_order": "antiferromagnetic"}, "notes_on_the_results": {"notes": ["In 10²¹ V/m², Vzz comes out as +0.38 (asymmetry 0.65) at Ru3. That isn't given as a value, since it changes much with the k-points.", "At Ir, a coarser mesh of k-points changes the gradient by 12%.", "By Löwdin's projections, Ir's d orbitals hold 7.82 electrons, and dxy + dx²−y² − (dxz + dyz)/2 − dz² is −0.08, with z along the axis of Vzz. These counts move charge from anions to cations, so they compare only between sites with like neighbours, and to about 0.03 electron. A positive imbalance makes Vzz more positive, but uneven p orbitals, which aren't counted, often outweigh it.", "At Co, Ru1, Ru2 and Ru4, a coarser mesh of k-points may change the gradient by up to a quarter, or by 0.04 × 10²¹ V/m² where it is small.", "Where the asymmetry is near 1, Vzz's sign and axis say little."]}, "run_times": {"this_property": ["Our DFT code, r²SCAN single point with electric field gradients, 2 runs (12 atoms, spin-polarised, 800 eV cutoff): 2.0 min (540 k-points) and 6.7 min (1,152 k-points) on 16 vCPUs (Intel Xeon).", "Our DFT code, r²SCAN single point (12 atoms, 540 k-points, spin-polarised): 88 s on 16 vCPUs (Intel Xeon).", "Together these used 2.7 vCPU-hours."]}}